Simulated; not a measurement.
{"molecule": "TaF2Cl3", "what": "How trichlorodifluorotantalum ionises, takes up an electron and breaks into ions, in the gas", "formula": "Cl3F2Ta", "about": "Each species is calculated as one molecule in vacuum, in its lowest form found. Molecules are chosen to fill series, and some have never been made.", "series": ["The ions of MF2Cl3, in the gas", "The ions of TaCl3X2, in the gas", "The ions of TaFₙCl3, in the gas", "The ions of TaF₅₋ₙClₙ, in the gas", "The ions of TaF2Clₙ, in the gas", "Ions by the loss of F from MF2Cl3, in the gas", "Ions by the loss of X from TaCl3X2, in the gas", "Ions by the loss of F from TaF₅₋ₙClₙ, in the gas", "Ions by the loss of F from TaF2Clₙ, in the gas", "Ions by the loss of Cl from MF2Cl3, in the gas", "Ions by the loss of Cl from TaCl3X2, in the gas", "Ions by the loss of Cl from TaFₙCl3, in the gas", "Ions by the loss of Cl from TaF₅₋ₙClₙ, in the gas", "Ions by the loss of Cl from TaF2Clₙ, in the gas"], "method": {"program": "PySCF 2.15.1, with density fitting. Our own code converges most of its orbitals, by direct minimisation, moves the atoms, and does some of its sums in a faster order.", "structures": "Relaxed in ωB97X-D3(BJ) and def2-TZVP (def2-SVP on C and H past 12 atoms), with core potentials beyond Kr, and with diffuse s and p functions for an anion. Differences of its forces gave the harmonic vibrations. Hirshfeld's charges and spins rest on spherical, spin-restricted Hartree–Fock atoms in their ground configurations, with fractional fillings.", "search": "A neutral's shapes, conformers and spins were searched with the learned potential OrbMol-v2, and then with DFT. Each ion was relaxed in its likely spins, first in def2-SVP, from the neutral's structure, from forms that the potential proposed and, with up to 8 atoms, from stretched and bent ones. It's the lowest form that any start reached, even if its bonds changed. Other isomers weren't searched for, and may lie lower.", "energies": "Differences of single points on those structures, with all electrons and scalar relativity (X2C), in x2c-TZVPPall with diffuse s, p and d functions (on H, x2c-TZVPall with a diffuse s). Each electronic state is the lowest found in ωB97X-D3(BJ), and the other methods start from it. Open shells are unrestricted, and so is a singlet where that was found to lower it. The main method is ωB97M-V, whose VV10 term is added after convergence, and B2GP-PLYP is a double hybrid. Each species has the spin that is lowest in ωB97M-V, unless all three other functionals put another lower. PBE0, and r²SCAN more so, tend to spread a hole or an extra electron too widely, which makes such ions too stable. An anion counts only if it holds its electron, in ωB97M-V and at its own structure, since the energy of one that doesn't depends on the basis.", "CCSD(T)": "On BHandHLYP's determinant of the same state, in x2c-QZVPPall with diffuse s to f functions (on H, x2c-TZVPPall with diffuse s and p). The empty orbitals are cut to the natural ones with fillings over about 10⁻⁴, and MP2 adds the rest. The valence is correlated, with the outer core of groups 1 to 12 and the filled d shell of groups 13 and 14. It isn't extrapolated to a complete basis.", "shared_terms": "Every method's value includes the same spin–orbit shift, from two-component X2C with Boettger's screening, in a split-valence basis, with 30% exact and 70% non-collinear Slater exchange, whose spin part is scaled where a transition metal's spin would otherwise change. In tests that scaling itself lowered a state by up to 0.14 eV (2% of an ionisation energy), and which states had it isn't recorded. The shift can also miss much of a degenerate level's lowering, which matters most in small radicals of heavy metals. Adiabatic values and thresholds are for 0 K, with the same unscaled zero-point energies. Vertical ones have none. An affinity is positive where the anion lies below the neutral.", "neutrals_whose_search_was_refined_in_PBE0-D3(BJ)_in_dft": ["TaF2Cl3", "TaFCl3", "TaF2Cl2"]}, "checks_against_measurements": ["On 24 measured vertical ionisation energies of transition metals' compounds (d⁰ and d¹⁰ halides and oxides, metallocenes and two carbonyls), ωB97M-V is off by a mean of 0.22 eV (2.3%), which passes the limit of 5% that was set beforehand, as do its trends. It had no case like this one, so this counts as unchecked.", "On 23 measured adiabatic ionisation energies of transition metals' compounds (small oxides, carbonyls, Cp compounds and three monofluorides), ωB97M-V is off by a mean of 0.22 eV (2.9%), which passes the limit of 5% that was set beforehand, as do its trends. It had no case like this one, so this counts as unchecked.", "On 36 measured adiabatic electron affinities of transition metals' compounds (mostly oxides and carbonyls, with only two halides), ωB97M-V is off by a mean of 0.20 eV (9.8%), which passes the limit of 12% that was set beforehand, as do its trends. It had no case like this one, so this counts as unchecked.", "On 14 measured vertical detachment energies (two thirds of them of metal halides' closed-shell anions), ωB97M-V is off by a mean of 0.13 eV (2.7%), but that is too few to judge. It gave no value for 1 more. Its mean signed error is -2.0%, and its largest is 0.22 eV. Its differences between related molecules are 17% off, and 5 of the 5 that are clearly not zero have the right sign. The other methods' mean errors are PBE0-D3(BJ) 11.1% on 14, r²SCAN-D4 15.0% on 14, B2GP-PLYP-D3(BJ) 5.4% on 14, CCSD(T) 1.2% on 14.", "On 16 measured thresholds of dissociative ionisation (of halomethanes, three hydrides and three carbonyls), ωB97M-V is off by a mean of 0.25 eV (2.1%), which passes the limit of 3% that was set beforehand, as do its trends. It had no case like this one, so this counts as unchecked.", "Vertical affinities and the other thresholds have no check of their own."], "check_of_the_search": "120 of these molecules, of up to 25 atoms, were drawn at random and calculated again from other starts, with twice the search. Of 63 main-group ones, 59 kept their ionisation energies and adiabatic affinity within 0.05 eV (about 0.5% of an ionisation energy), and in 1 a value changed by over 0.2 eV or only one search found the ion. Of 57 with a transition metal, 54 kept their ionisation energies and adiabatic affinity within 0.05 eV (about 0.5% of an ionisation energy), and in none a value changed by over 0.2 eV or only one search found the ion.", "check_in_a_second_code": "Psi4 1.11 repeated ωB97M-V's single points for 56 small molecules drawn at random, from its own first guess and with no search for the electronic state. Of 99 adiabatic ionisation energies and affinities, 88 agree within 0.02 eV (about 0.2% of an ionisation energy, or 1% of an affinity), and 9 differ by over 0.1 eV. In 8 of those Psi4's total energies are the higher, as they would be if it stopped in a higher state. The median difference is 0.3 meV. ", "doubts": ["Some of these results are doubtful; see the notes after them."], "ionisation": {"vertical_ionisation_energy": {"eV": {"ωB97M-V": 12.46, "PBE0-D3(BJ)": 12.01, "r²SCAN-D4": 11.61, "B2GP-PLYP-D3(BJ)": 12.41, "CCSD(T)": 12.48}, "agreement": "They agree on its sign, and span 0.87 eV (7% of ωB97M-V's).", "of_which_eV": {"spin–orbit": -0.03}}, "adiabatic_ionisation_energy": {"eV": {"ωB97M-V": 10.72, "PBE0-D3(BJ)": 10.54, "r²SCAN-D4": 10.51, "B2GP-PLYP-D3(BJ)": 10.7, "CCSD(T)": 10.79}, "agreement": "They agree on its sign, and span 0.28 eV (3% of ωB97M-V's).", "of_which_eV": {"zero-point": 0.0, "spin–orbit": -0.03}}, "the_ion's_relaxation_from_the_neutral's_structure_in_ωB97M-V_eV": -1.74, "the_orbital_that_is_emptied_in_ωB97M-V": {"percent_on": {"Cl 3p": 85, "F 2p": 13}, "rms_radius_Å": 1.5, "without_that_electron_it_is_a": "doublet"}}, "attachment": {"vertical_electron_affinity": {"eV": {"ωB97M-V": 1.62, "PBE0-D3(BJ)": 1.51, "r²SCAN-D4": 1.36, "B2GP-PLYP-D3(BJ)": 1.42, "CCSD(T)": 1.49}, "agreement": "They agree on its sign, and span 0.26 eV (16% of ωB97M-V's).", "of_which_eV": {"spin–orbit": 0.25}}, "adiabatic_electron_affinity": {"eV": {"ωB97M-V": 2.44, "PBE0-D3(BJ)": 2.25, "r²SCAN-D4": 2.07, "B2GP-PLYP-D3(BJ)": 2.23, "CCSD(T)": 2.34}, "agreement": "They agree on its sign, and span 0.37 eV (15% of ωB97M-V's).", "of_which_eV": {"zero-point": 0.03, "spin–orbit": 0.03}}, "anion's_vertical_detachment_energy": {"eV": {"ωB97M-V": 2.93, "PBE0-D3(BJ)": 2.72, "r²SCAN-D4": 2.51, "B2GP-PLYP-D3(BJ)": 2.67, "CCSD(T)": 2.77}, "agreement": "They agree on its sign, and span 0.42 eV (14% of ωB97M-V's).", "of_which_eV": {"spin–orbit": 0.04}}, "the_ion's_relaxation_from_the_neutral's_structure_in_ωB97M-V_eV": -1.0, "the_extra_electron's_orbital_in_the_relaxed_anion_in_ωB97M-V": {"percent_on": {"Ta 5d": 67, "Cl 3p": 24, "beyond the free atoms' filled and partly filled shells": 8}, "rms_radius_Å": 1.7, "without_that_electron_it_is_a": "singlet"}}, "breaking": {"a_threshold_is": "The least energy that an electron has to bring, for two parts at rest in their lowest forms. An ion can appear later than that, since no barrier or rate of breaking is calculated, and attachment happens only at the molecule's resonances, which aren't calculated either. A negative threshold means that the step gives out energy. To break a bond into neutrals or an ion pair, an electron usually has to excite the molecule first, which can take several eV more than the energy given. Only the breaks that are listed were calculated, and another, such as one within a ligand or the loss of H2 or HX, may need less.", "breaks": [{"parts": [{"species": "TaFCl3", "name": "trichlorofluorotantalum", "spins": {"TaFCl3": "doublet", "TaFCl3⁺": "singlet", "TaFCl3⁻": "singlet"}, "in_ωB97M-V_eV": {"adiabatic ionisation energy": 7.33, "adiabatic electron affinity": 1.99}}, {"species": "F", "name": "fluorine atom", "spins": {"F": "doublet", "F⁺": "triplet", "F⁻": "singlet"}, "in_ωB97M-V_eV": {"adiabatic ionisation energy": 17.43, "adiabatic electron affinity": 3.34}}], "thresholds": [{"bond dissociation energy at 0 K": "TaF2Cl3 → TaFCl3 + F", "eV": {"ωB97M-V": 5.51, "PBE0-D3(BJ)": 5.45, "r²SCAN-D4": 5.73, "B2GP-PLYP-D3(BJ)": 5.62, "CCSD(T)": 5.6}, "agreement": "They agree on its sign, and span 0.28 eV (5% of ωB97M-V's).", "of_which_eV": {"zero-point": -0.08, "spin–orbit": -0.03}}, {"dissociative ionisation": "e⁻ + TaF2Cl3 → TaFCl3⁺ + F + 2 e⁻", "eV": {"ωB97M-V": 12.84, "PBE0-D3(BJ)": 12.67, "r²SCAN-D4": 12.84, "B2GP-PLYP-D3(BJ)": 12.76, "CCSD(T)": 12.82}, "agreement": "They agree on its sign, and span 0.17 eV (1% of ωB97M-V's).", "of_which_eV": {"zero-point": -0.05, "spin–orbit": -0.02}, "dissociation_energy_of_TaF2Cl3⁺_into_these_in_ωB97M-V_eV": 2.12}, {"dissociative ionisation": "e⁻ + TaF2Cl3 → TaFCl3 + F⁺ + 2 e⁻", "eV": {"ωB97M-V": 22.94, "PBE0-D3(BJ)": 22.88, "r²SCAN-D4": 23.25, "B2GP-PLYP-D3(BJ)": 22.99, "CCSD(T)": 22.92}, "agreement": "They agree on its sign, and span 0.37 eV (2% of ωB97M-V's).", "of_which_eV": {"zero-point": -0.08, "spin–orbit": -0.03}, "dissociation_energy_of_TaF2Cl3⁺_into_these_in_ωB97M-V_eV": 12.22}, {"dissociative attachment": "e⁻ + TaF2Cl3 → TaFCl3⁻ + F", "eV": {"ωB97M-V": 3.52, "PBE0-D3(BJ)": 3.7, "r²SCAN-D4": 3.97, "B2GP-PLYP-D3(BJ)": 3.77, "CCSD(T)": 3.55}, "agreement": "They agree on its sign, and span 0.45 eV (13% of ωB97M-V's).", "of_which_eV": {"zero-point": -0.09, "spin–orbit": -0.09}, "dissociation_energy_of_TaF2Cl3⁻_into_these_in_ωB97M-V_eV": 5.96}, {"dissociative attachment": "e⁻ + TaF2Cl3 → TaFCl3 + F⁻", "eV": {"ωB97M-V": 2.17, "PBE0-D3(BJ)": 2.23, "r²SCAN-D4": 2.44, "B2GP-PLYP-D3(BJ)": 2.27, "CCSD(T)": 2.26}, "agreement": "They agree on its sign, and span 0.27 eV (12% of ωB97M-V's).", "of_which_eV": {"zero-point": -0.08, "spin–orbit": -0.03}, "dissociation_energy_of_TaF2Cl3⁻_into_these_in_ωB97M-V_eV": 4.62}, {"ion pair": "e⁻ + TaF2Cl3 → TaFCl3⁺ + F⁻ + e⁻", "eV": {"ωB97M-V": 9.5, "PBE0-D3(BJ)": 9.45, "r²SCAN-D4": 9.55, "B2GP-PLYP-D3(BJ)": 9.4, "CCSD(T)": 9.48}, "agreement": "They agree on its sign, and span 0.15 eV (2% of ωB97M-V's).", "of_which_eV": {"zero-point": -0.05, "spin–orbit": -0.02}}]}, {"parts": [{"species": "TaF2Cl2", "name": "dichlorodifluorotantalum", "spins": {"TaF2Cl2": "doublet", "TaF2Cl2⁺": "singlet", "TaF2Cl2⁻": "singlet"}, "in_ωB97M-V_eV": {"adiabatic ionisation energy": 7.45, "adiabatic electron affinity": 2.02}}, {"species": "Cl", "name": "chlorine atom", "spins": {"Cl": "doublet", "Cl⁺": "triplet", "Cl⁻": "singlet"}, "in_ωB97M-V_eV": {"adiabatic ionisation energy": 12.99, "adiabatic electron affinity": 3.59}}], "thresholds": [{"bond dissociation energy at 0 K": "TaF2Cl3 → TaF2Cl2 + Cl", "eV": {"ωB97M-V": 3.94, "PBE0-D3(BJ)": 3.99, "r²SCAN-D4": 4.15, "B2GP-PLYP-D3(BJ)": 4.08, "CCSD(T)": 4.0}, "agreement": "They agree on its sign, and span 0.21 eV (5% of ωB97M-V's).", "of_which_eV": {"zero-point": -0.05, "spin–orbit": -0.08}}, {"dissociative ionisation": "e⁻ + TaF2Cl3 → TaF2Cl2⁺ + Cl + 2 e⁻", "eV": {"ωB97M-V": 11.39, "PBE0-D3(BJ)": 11.34, "r²SCAN-D4": 11.41, "B2GP-PLYP-D3(BJ)": 11.38, "CCSD(T)": 11.37}, "agreement": "They agree on its sign, and span 0.07 eV (1% of ωB97M-V's).", "of_which_eV": {"zero-point": -0.02, "spin–orbit": -0.08}, "dissociation_energy_of_TaF2Cl3⁺_into_these_in_ωB97M-V_eV": 0.67}, {"dissociative ionisation": "e⁻ + TaF2Cl3 → TaF2Cl2 + Cl⁺ + 2 e⁻", "eV": {"ωB97M-V": 16.92, "PBE0-D3(BJ)": 16.96, "r²SCAN-D4": 17.18, "B2GP-PLYP-D3(BJ)": 16.97, "CCSD(T)": 16.9}, "agreement": "They agree on its sign, and span 0.28 eV (2% of ωB97M-V's).", "of_which_eV": {"zero-point": -0.05, "spin–orbit": -0.05}, "dissociation_energy_of_TaF2Cl3⁺_into_these_in_ωB97M-V_eV": 6.2}, {"dissociative attachment": "e⁻ + TaF2Cl3 → TaF2Cl2⁻ + Cl", "eV": {"ωB97M-V": 1.91, "PBE0-D3(BJ)": 2.19, "r²SCAN-D4": 2.35, "B2GP-PLYP-D3(BJ)": 2.12, "CCSD(T)": 1.9}, "agreement": "They agree on its sign, and span 0.45 eV (24% of ωB97M-V's).", "of_which_eV": {"zero-point": -0.07, "spin–orbit": -0.1}, "dissociation_energy_of_TaF2Cl3⁻_into_these_in_ωB97M-V_eV": 4.35}, {"dissociative attachment": "e⁻ + TaF2Cl3 → TaF2Cl2 + Cl⁻", "eV": {"ωB97M-V": 0.35, "PBE0-D3(BJ)": 0.47, "r²SCAN-D4": 0.58, "B2GP-PLYP-D3(BJ)": 0.57, "CCSD(T)": 0.47}, "agreement": "They agree on its sign, and span 0.23 eV (66% of ωB97M-V's).", "of_which_eV": {"zero-point": -0.05, "spin–orbit": -0.04}, "dissociation_energy_of_TaF2Cl3⁻_into_these_in_ωB97M-V_eV": 2.79}, {"ion pair": "e⁻ + TaF2Cl3 → TaF2Cl2⁺ + Cl⁻ + e⁻", "eV": {"ωB97M-V": 7.8, "PBE0-D3(BJ)": 7.82, "r²SCAN-D4": 7.84, "B2GP-PLYP-D3(BJ)": 7.87, "CCSD(T)": 7.84}, "agreement": "They agree on its sign, and span 0.07 eV (1% of ωB97M-V's).", "of_which_eV": {"zero-point": -0.02, "spin–orbit": -0.04}}]}], "notes": ["In ωB97M-V the lowest dissociative ionisation here is e⁻ + TaF2Cl3 → TaF2Cl2⁺ + Cl + 2 e⁻, at 11.39 eV. It's the lowest in the other methods too.", "In ωB97M-V the lowest dissociative attachment here is e⁻ + TaF2Cl3 → TaF2Cl2 + Cl⁻, at 0.35 eV. It's the lowest in the other methods too."]}, "structures": [{"species": "TaF2Cl3", "spin": "singlet", "in_ωB97X-D3(BJ)": {"parts": [{"part": "Ta", "count": 1, "Hirshfeld_charge_e": 0.74}, {"part": "F", "count": 2, "distances_Å": {"Ta–F": 1.876}, "Hirshfeld_charge_e": -0.22}, {"part": "Cl", "count": 3, "distances_Å": {"Ta–Cl": 2.27}, "Hirshfeld_charge_e": -0.1}], "angles_degrees": {"Cl–Ta–Cl": [120], "Cl–Ta–F": [90], "F–Ta–F": [180]}, "zero_point_energy_eV": 0.23, "harmonic_wavenumbers_cm⁻¹": "74 76 159 175 178 228 229 403 426 426 662 678", "atoms_Å": "Ta 0.000 0.000 0.000; F -0.226 -1.322 -1.311; F 0.225 1.324 1.310; Cl 2.246 -0.324 -0.060; Cl -1.283 -1.204 1.435; Cl -0.959 1.528 -1.378"}}, {"species": "TaF2Cl3⁺", "spin": "doublet", "⟨S²⟩_in_ωB97M-V": 0.76, "starts_relaxed": {"by the learned potential": 20, "by DFT": 9}, "in_ωB97X-D3(BJ)": {"parts": [{"part": "Ta", "count": 1, "Hirshfeld_charge_e": 0.9, "Hirshfeld_spin": 0.01}, {"part": "F", "count": 2, "distances_Å": {"Ta–F": 1.819}, "Hirshfeld_charge_e": -0.13, "Hirshfeld_spin": 0.0}, {"part": "Cl", "count": 2, "distances_Å": {"Ta–Cl": 2.39}, "Hirshfeld_charge_e": 0.13, "Hirshfeld_spin": 0.5}, {"part": "Cl", "count": 1, "distances_Å": {"Ta–Cl": 2.195}, "Hirshfeld_charge_e": 0.08, "Hirshfeld_spin": 0.0}], "angles_degrees": {"Cl–Ta–Cl": [65, 107], "Cl–Ta–F": [89, 107, 108, 141], "F–Ta–F": [98]}, "zero_point_energy_eV": 0.234, "harmonic_wavenumbers_cm⁻¹": "24 116 142 148 184 224 254 280 396 490 744 766", "atoms_Å": "Ta 0.000 0.000 0.000; F 1.545 0.255 -0.926; F 0.024 1.556 0.942; Cl 0.571 -2.312 0.208; Cl -0.844 -1.097 1.949; Cl -1.658 0.123 -1.433"}}, {"species": "TaF2Cl3⁻", "spin": "doublet", "⟨S²⟩_in_ωB97M-V": 0.75, "starts_relaxed": {"by the learned potential": 20, "by DFT": 8}, "in_ωB97X-D3(BJ)": {"parts": [{"part": "Ta", "count": 1, "Hirshfeld_charge_e": 0.53, "Hirshfeld_spin": 0.79}, {"part": "F", "count": 2, "distances_Å": {"Ta–F": 1.888}, "Hirshfeld_charge_e": -0.26, "Hirshfeld_spin": 0.01}, {"part": "Cl", "count": 1, "distances_Å": {"Ta–Cl": 2.346}, "Hirshfeld_charge_e": -0.28, "Hirshfeld_spin": 0.07}, {"part": "Cl", "count": 2, "distances_Å": {"Ta–Cl": 2.424}, "Hirshfeld_charge_e": -0.37, "Hirshfeld_spin": 0.06}], "angles_degrees": {"Cl–Ta–Cl": [93, 174], "Cl–Ta–F": [89, 112, 113], "F–Ta–F": [135]}, "zero_point_energy_eV": 0.202, "harmonic_wavenumbers_cm⁻¹": "84 87 108 132 163 214 223 306 313 368 614 641", "atoms_Å": "Ta 0.000 0.000 0.000; F -0.973 -1.134 -1.155; F -0.455 1.334 1.255; Cl 2.319 -0.321 -0.159; Cl -0.239 -1.656 1.754; Cl -0.008 1.693 -1.734"}}], "notes_on_the_results": {"doubts": ["In ωB97M-V, TaFCl3⁻ is a mixture of spins (⟨S²⟩ is 0.18, against 0.00 for a pure singlet), and no energy is corrected for that."]}, "run_times": ["ωB97X-D3(BJ) relaxations of a neutral species, with its vibrations, and its single points in four functionals and with spin–orbit coupling, and its ions at that structure, its Hartree–Fock orbitals and its dipole in small fields, in PySCF, 3 runs (5 to 6 atoms): 616 to 845 s each on 8 vCPUs (AMD EPYC).", "CCSD(T) in a quadruple-zeta basis, in PySCF, 6 runs (6 atoms): 463 to 2,646 s each on 32 vCPUs (AMD EPYC, Intel Xeon).", "search over the ions' shapes, conformers and spins, with the learned potential OrbMol-v2, 3 runs (5 to 6 atoms): 20 to 33 s each on 4 vCPUs (AMD EPYC).", "ωB97X-D3(BJ) relaxations of a cation, with its vibrations, and its single points in four functionals and with spin–orbit coupling, in PySCF, 3 runs (5 to 6 atoms): 272 to 1,594 s each on 8 vCPUs (AMD EPYC).", "ωB97X-D3(BJ) relaxations of an anion, with its vibrations, and its single points in four functionals and with spin–orbit coupling, in PySCF, 3 runs (5 to 6 atoms): 1,075 to 1,667 s each on 8 vCPUs (AMD EPYC, Intel Xeon).", "CCSD(T) in a quadruple-zeta basis, in PySCF, 12 runs (5 atoms): 184 to 2,189 s each on 16 vCPUs (AMD EPYC, Intel Xeon).", "ωB97X-D3(BJ) relaxations of a neutral species, with its vibrations, and its single points in four functionals and with spin–orbit coupling, and its ions at that structure, its Hartree–Fock orbitals and its dipole in small fields, in PySCF, 2 runs (1 atoms): 14 to 20 s each on 4 vCPUs (AMD EPYC).", "CCSD(T) in a quadruple-zeta basis, in PySCF, 6 runs (1 atoms): 6 to 10 s each on 4 vCPUs (AMD EPYC).", "ωB97X-D3(BJ) relaxations of a cation, with its vibrations, and its single points in four functionals and with spin–orbit coupling, in PySCF, 2 runs (1 atoms): 10 to 14 s each on 4 vCPUs (AMD EPYC).", "ωB97X-D3(BJ) relaxations of an anion, with its vibrations, and its single points in four functionals and with spin–orbit coupling, in PySCF, 2 runs (1 atoms): 13 s each on 4 vCPUs (AMD EPYC)."]}